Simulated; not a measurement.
{"formula": "NiMoO4", "space_group": "P2/c", "property": "infrared spectrum", "method": {"name": "PBEsol+U (U = 4.38 eV on Mo and 6.2 eV on Ni), from the harmonic vibrations at Γ and the Born charges", "program": "dft", "known_error": "In our tests of r²SCAN on 200 measured infrared and Raman lines of 41 crystals, half of the frequencies were within 1.6% and nine in ten within 7%, soft ones worst, but no intensity was compared with a measurement; none of those tests was in PBEsol+U."}, "notes": ["By symmetry, the optical modes are 8Ag + 10Bg, seen in Raman spectra alone; and 7Au + 8Bu, seen in infrared spectra alone.", "The lines are at their harmonic, transverse frequencies. Stability away from Γ wasn't calculated. Only some are described one by one, mostly the strongest. Intensities are areas, averaged over directions and for a mole of the formula as it's written. A relative one has the largest as 100, and is null where symmetry forbids the line. Brackets give the direction of the field that is absorbed. Only the main shares of the kinetic energy are given. A line with no motion named may still stretch bonds.", "The remaining notes are on the crystal's structure and ground state.", "In our tests on oxides of divalent Mn or Ni, the gap in r²SCAN with a U was mostly too narrow, by up to 1.8 eV.", "r²SCAN+U can choose the wrong magnetic order, or give one to a crystal that really has none."], "caution": "Some of these results are doubtful; see the notes after them.", "values": {"infrared_active_lines": 15, "strongest_line_cm-1": 553, "its_intensity_km_per_mol": 1784, "total_intensity_km_per_mol": 6978, "highest_polar_longitudinal_frequency_cm-1": 873, "lines": [{"frequency_cm-1": 110, "symmetry": "Bg", "relative_intensity": null, "raman_active": true, "kinetic_energy": "Mo 72%"}, {"frequency_cm-1": 252, "symmetry": "Bu (⊥ b)", "relative_intensity": 39, "raman_active": false, "kinetic_energy": "O 61%, Ni 23%, Mo 17%"}, {"frequency_cm-1": 313, "symmetry": "Bu (⊥ b)", "relative_intensity": 17, "raman_active": false, "kinetic_energy": "O 62%, Ni 31%"}, {"frequency_cm-1": 344, "symmetry": "Au (∥ b)", "relative_intensity": 16, "raman_active": false, "kinetic_energy": "O 83%, Mo 16%"}, {"frequency_cm-1": 497, "symmetry": "Au (∥ b)", "relative_intensity": 15, "raman_active": false, "kinetic_energy": "O 94%", "motion": "stretches Mo–O"}, {"frequency_cm-1": 553, "symmetry": "Bu (⊥ b)", "relative_intensity": 100, "raman_active": false, "kinetic_energy": "O 81%, Mo 19%", "motion": "stretches Mo–O"}, {"frequency_cm-1": 646, "symmetry": "Au (∥ b)", "relative_intensity": 46, "raman_active": false, "kinetic_energy": "O 92%", "motion": "stretches Mo–O"}, {"frequency_cm-1": 728, "symmetry": "Bu (⊥ b)", "relative_intensity": 91, "raman_active": false, "kinetic_energy": "O 81%, Mo 19%", "motion": "stretches Mo–O"}, {"frequency_cm-1": 814, "symmetry": "Au (∥ b)", "relative_intensity": 15, "raman_active": false, "kinetic_energy": "O 99%", "motion": "stretches Mo–O"}, {"frequency_cm-1": 858, "symmetry": "Ag", "relative_intensity": null, "raman_active": true, "kinetic_energy": "O 94%", "motion": "stretches Mo–O"}], "all_absorbing_lines_cm-1": [189, 225, 233, 252, 272, 313, 318, 344, 423, 436, 497, 552, 646, 728, 814], "their_relative_intensities": [3, 10, 5, 39, 13, 17, 7, 16, 8, 7, 15, 100, 46, 91, 15]}, "structure": {"cell": {"a": 4.603, "b": 5.687, "c": 4.871, "beta": 90.78}, "sites": [["Ni", "2e", 0, 0.161, 0.25], ["Mo", "2f", 0.5, 0.6862, 0.25], ["O", "4g", 0.2425, 0.1219, 0.9055], ["O", "4g", 0.2798, 0.3922, 0.4341]], "relaxed_in": "r²SCAN+U (U = 2.4 eV on Ni and 2.7 eV on Mo)", "starting_structure": "a calculated one from the Materials Project"}, "ground_state": {"method": "r²SCAN+U", "program": "dft", "energy_above_hull_meV_per_atom": 0, "magnetic_order": "antiferromagnetic"}, "notes_on_the_results": {"notes": ["Perturbation theory here doesn't take r²SCAN+U with spin, so the crystal was relaxed again in PBEsol+U, with a U of 4.38 eV on Mo and 6.2 eV on Ni. These results are for that crystal, and the structure that is given is the one from which it began. The new cell is 0.2% smaller, and its gap on the k-mesh is 2.33 eV.", "The second strongest line, at 728 cm⁻¹, is 91% as strong as the strongest, so a small error could make them change places.", "The Born charges, as means over directions and each element's atoms, are 2.70 for Ni, 6.46 for Mo and −2.29 for O."]}, "run_times": {"this_property": ["PBEsol+U single point (24 atoms, 36 k-points, spin-polarised): 16 s on 4 vCPUs (AMD EPYC).", "PBEsol+U single point (24 atoms, 150 k-points, spin-polarised): 14 s on 16 vCPUs (AMD EPYC).", "PBEsol+U relaxation (24 atoms, 36 k-points, spin-polarised, 7 steps): 54 s on 16 vCPUs (Intel Xeon).", "PBEsol+U single point with band energies, 3 runs (24 atoms, 150 k-points, spin-polarised): from 16 s (bands at 22 k-points) to 36 s (bands at 52 k-points) on 16 vCPUs (AMD EPYC), summing to 75 s.", "PBEsol+U DFPT Γ-point phonons, permittivity and Born charges with their ground state (24 atoms, 75 k-points, 144-point k-mesh for the field's response in a reduced basis, spin-polarised): 24 min on 16 vCPUs (AMD EPYC).", "Together these used 7.2 vCPU-hours."]}}